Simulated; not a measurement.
{"formula": "Ca2RhSbO6", "space_group": "P2_1/c", "property": "lattice thermal conductivity", "of": {"temperature_K": 600}, "method": {"name": "the phonons' Boltzmann equation with three-phonon, four-phonon and isotope scattering, and wave-like tunnelling between branches, on forces from r²SCAN", "program": "The DFT code, phono3py 4.13 and FourPhonon 1.3, with our own scripts for the force constants", "known_error": "In our test of r²SCAN near 300 K on 7 crystals with such strongly damped phonons, it was typically a factor of 1.4 from the measured value, and mostly too low."}, "notes": ["The crystal is taken as perfectly ordered, and any mixing of its elements on one kind of site, as in a solid solution, would usually lower the conductivity, and greatly if their masses differ widely.", "The conductivity is a mean over directions, for the perfect lattice as it is at 0 K, whether or not that survives to this temperature.", "The force constants were fitted to the forces in 70 randomly displaced supercells, with Born charges found by perturbation theory with r²SCAN.", "The strongest bonds set the cubic forces' share, which says little of a loosely held atom.", "The carriers' medians are weighted by the heat that each mode carries, and that of the free path needn't be the product of the other two. These medians follow whichever modes still carry the heat, so more scattering can raise them.", "Branches are counted from the lowest at each wavevector.", "The phonons' mesh has 315 wavevectors, and a listed mode's share of the heat is that of all its equivalent wavevectors together. The modes nearest Γ also stand for the longer waves that the mesh misses, so their shares, and those of the lowest frequencies, depend on the mesh. The four-phonon rates are sampled at random, so the lifetime and share of a mode that is scattered mostly that way can be far off.", "Tunnelling between branches is in the conductivity, and is left out of the shares of the heat and of the medians.", "An element's sites are numbered in the order in which the structure lists them.", "Wavevectors q are in the reciprocal axes of the conventional cell.", "The values leave out spin–orbit coupling.", "The remaining notes are on the crystal's structure and ground state.", "In our tests on compounds of Rh, Ir, Pd, Pt or Au with oxygen or a halogen, the gap in r²SCAN was typically 30 to 50% narrower than HSE06's, which may itself be too wide."], "caution": "Some of these results are doubtful; see the notes after them.", "values": {"conductivity_W_per_m_K": 3.6, "conductivity_by_axis_W_per_m_K": {"a": 3.5, "b": 3.6, "c": 3.2}, "principal_conductivities_W_per_m_K": [3.1, 3.6, 4.0], "isotopically_pure_conductivity_W_per_m_K": 3.6, "conductivity_in_100_nm_grains_W_per_m_K": 3.0, "conductivity_by_axis_within_one_100_nm_grain_W_per_m_K": {"a": 2.9, "b": 3.1, "c": 2.7}, "frequency_below_which_heat_is_carried_in_100_nm_grains_cm-1": {"50%": 86, "90%": 344}, "percent_of_heat_by_the_lowest_three_branches_in_100_nm_grains": 65, "lattice_thermal_diffusivity_mm2_per_s": 1.1, "isochoric_heat_capacity_MJ_per_m3_K": 3.29, "heat_carriers": {"median_free_path_nm": 14, "median_speed_km_per_s": 3.6, "median_lifetime_ps": 3.5, "percent_of_heat_capacity_that_carries_half_the_heat": 0.62}, "frequency_below_which_heat_is_carried_cm-1": {"50%": 83, "90%": 302}, "percent_of_heat_by_frequency_cm-1": {"0 to 100": 66, "100 to 200": 18, "200 to 300": 6, "300 to 400": 3, "400 to 500": 2, "500 to 600": 3, "over 600": 3}, "percent_of_heat_by_branch": {"1": 23, "2": 21, "3": 28, "4": 5, "5": 3, "6": 1, "7 to 60": 20}, "modes_that_carry_the_most_heat": [{"branch": 3, "at": "q = (1/9, 0, 0)", "equivalent_wavevectors": 2, "frequency_cm-1": 56, "speed_km_per_s": 6.6, "lifetime_ps": 16, "percent_of_heat": 5.0}, {"branch": 3, "at": "q = (0, 1/7, 0)", "equivalent_wavevectors": 2, "frequency_cm-1": 60, "speed_km_per_s": 6.9, "lifetime_ps": 11, "percent_of_heat": 4.1}, {"branch": 3, "at": "q = (0, 1/7, 1/5)", "equivalent_wavevectors": 4, "frequency_cm-1": 85, "speed_km_per_s": 6.7, "lifetime_ps": 5.5, "percent_of_heat": 3.1}, {"branch": 3, "at": "q = (1/9, 1/7, 0)", "equivalent_wavevectors": 4, "frequency_cm-1": 84, "speed_km_per_s": 6.7, "lifetime_ps": 4.9, "percent_of_heat": 2.8}, {"branch": 3, "at": "q = (0, 0, 1/5)", "equivalent_wavevectors": 2, "frequency_cm-1": 63, "speed_km_per_s": 7.2, "lifetime_ps": 7.2, "percent_of_heat": 2.6}, {"branch": 3, "at": "q = (1/9, 0, −1/5)", "equivalent_wavevectors": 2, "frequency_cm-1": 51, "speed_km_per_s": 6.4, "lifetime_ps": 8.7, "percent_of_heat": 2.4}, {"branch": 1, "at": "q = (1/9, 0, −1/5)", "equivalent_wavevectors": 2, "frequency_cm-1": 29, "speed_km_per_s": 4.1, "lifetime_ps": 19, "percent_of_heat": 2.1}, {"branch": 3, "at": "q = (1/9, 1/7, −1/5)", "equivalent_wavevectors": 4, "frequency_cm-1": 83, "speed_km_per_s": 6.8, "lifetime_ps": 3.5, "percent_of_heat": 2.0}], "heat_capacity_weighted_anharmonic_linewidth_percent_of_frequency": 4.4, "that_linewidth_without_four_phonon_scattering_percent": 2.8, "cubic_forces_at_classical_thermal_displacements_percent_of_harmonic": 22, "four_phonon_percent_of_heat_carrying_phonons_scattering": 18, "tunnelling_percent_of_conductivity": 22}, "structure": {"cell": {"a": 5.426, "b": 5.597, "c": 9.377, "beta": 124.48}, "sites": [["Ca", "4e", 0.2317, 0.0582, 0.7482], ["Rh", "2a", 0, 0, 0], ["Sb", "2d", 0.5, 0, 0.5], ["O", "4e", 0.1517, 0.1952, 0.4496], ["O", "4e", 0.2524, 0.7076, 0.445], ["O", "4e", 0.3572, 0.0344, 0.2539]], "relaxed_in": "r²SCAN", "starting_structure": "a calculated one from the Alexandria database"}, "ground_state": {"method": "r²SCAN", "program": "dft", "energy_above_hull_meV_per_atom": 26, "magnetic_order": "none"}, "notes_on_the_results": {"notes": ["The direction of the lowest principal value lies 17° from c.", "The conductivity would be 23% higher without four-phonon scattering, and unchanged in the relaxation-time approximation.", "Our own correction for the longest sound waves, which phono3py's mesh samples poorly, gives 13% of the conductivity.", "The grains' walls are taken to scatter every phonon. The conductivity in grains includes 0.78 W/(m K) of tunnelling, which was calculated again with the walls' scattering added to the modes' widths. The values by axis within one grain include tunnelling.", "Tunnelling isn't calculated again for the mean values without four-phonon scattering and with one isotope of each element, but is held at 0.77 W/(m K).", "By the fitted force constants, the lowest optical mode at Γ is 105 cm⁻¹, with 37% of its kinetic energy on Sb, 26% on O (13% on O1 and 12% on O2), 22% on Ca and 15% on Rh; and the lowest mode of the waves that double the cell, at q = (0, 0, 1/2), is 67 cm⁻¹, moving the atoms mostly along a, with 33% of its kinetic energy on Sb, 25% on O, 22% on Rh and 20% on Ca. A mode can be low because its atoms are heavy, so these shares needn't show which atom is held most loosely.", "At 600 K its phonons are strongly damped. Heat then also shifts their frequencies, which is left out, and can change the value by a third or more.", "A separate calculation of its harmonic spectrum, by frozen waves, found no imaginary mode at its own wavevectors."]}, "run_times": {"this_property": ["Drawing of randomly displaced supercells: 2 s on 4 vCPUs (AMD EPYC).", "r²SCAN single point, 74 runs: from 9 s (60 atoms, 12 k-points) to 45 s (100 atoms, 18 k-points) on 16 vCPUs (AMD EPYC), summing to 22 min.", "r²SCAN DFPT permittivity and Born charges with their ground state (20 atoms, 96 k-points, further k-points of its own for the field's response): 55 s on 16 vCPUs (AMD EPYC).", "phono3py and FourPhonon, phonon Boltzmann transport with three-phonon scattering and randomly sampled four-phonon processes, after a fit of force constants to given forces (20 atoms, 315 three-phonon q-points): 5.2 min on 16 vCPUs (AMD EPYC).", "Together these used 7.4 vCPU-hours."]}}